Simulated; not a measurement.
{"formula": "Ba2AgAu6Sn", "space_group": "C2/m", "property": "Bader charges", "method": {"name": "r²SCAN, with Bader's analysis of the density", "program": "our DFT code", "known_error": "In our tests on over 100 crystals, our DFT code's and VASP's mean charges of an element differed by 0.01 e in the median, and by about 0.3 e at most, in perchlorates, where our DFT code's match a calculation with all the electrons."}, "notes": ["Sites are numbered by element in the order of the structure's list, and are given only where an element's atoms differ by 0.05 e or more.", "A Bader charge is not an oxidation state: in a salt it's usually smaller, and in an alloy it also counts how the atoms share the space.", "Our own script averages the atoms' charges, and gives any maximum of the density on a bond between two like atoms of a non-metal or metalloid to those atoms.", "Electrons between the atoms, as in an electride, count as an atom's unless the density has a maximum there.", "The values leave out spin–orbit coupling."], "structure": {"cell": {"a": 13.399, "b": 5.655, "c": 9.446, "beta": 133.07}, "sites": [["Ba", "4i", 0.2578, 0, 0.8029], ["Ag", "2a", 0, 0, 0], ["Au", "4i", 0.2456, 0, 0.3957], ["Au", "8j", 0.0099, 0.2472, 0.2609], ["Sn", "2d", 0, 0.5, 0.5]], "relaxed_in": "r²SCAN", "starting_structure": "a calculated one from the Alexandria database"}, "values": {"mean_charges_e": {"Ba": 1.42, "Ag": 0.01, "Au": -0.55, "Sn": 0.43}, "charges_of_unlike_sites_e": {"Au1": -0.5, "Au2": -0.57}, "mean_basin_volumes_Å3": {"Ba": 28.0, "Ag": 21.6, "Au": 26.6, "Sn": 24.1}}, "ground_state": {"method": "r²SCAN", "program": "our DFT code", "energy_above_hull_meV_per_atom": 80, "magnetic_order": "none"}, "run_times": {"this_property": ["Our DFT code, r²SCAN single point with Bader charges (10 atoms, 360 k-points): 31 s on 16 vCPUs (Intel Xeon)."]}}